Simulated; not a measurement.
{"formula": "Cd4BeS5", "space_group": "I-4", "property": "point defect", "of": {"defect": "interstitial Cd"}, "method": {"name": "r²SCAN supercell at one k-point, searched from several starting structures in PBEsol, corrected for its size, and set against HSE06's band edges", "program": "VASP 6.6.1, with our DFT code for the band edges and the permittivity, and pydefect 0.10.1 for the correction"}, "notes": ["Charges from +2 to 0 were calculated, in a supercell of 50 atoms whose images lie 10.6 Å apart. There, at one mean-value k-point, away from Γ, VASP relaxed seven defect structures with PBEsol, and then, with r²SCAN, the best at each charge that the defect held. A relaxation stops, often at its first step in the second functional, once it is predicted to gain under 4 meV more in the first or 8 meV in the second, and that gain is counted. One that runs out of steps may have up to 50 meV left. The size correction (after Kumagai and Oba) uses a static permittivity of 9.1.", "Only its likeliest places were calculated, so a lower one may have been missed. Only the nearest neighbours are listed, so longer bonds may be left out. HSE06 often makes so wide a gap too narrow, by a few tenths of an eV or, in the widest, by over 2 eV, so levels may lie further from one edge or both than is given, and one just inside the true gap may be missed. The edges' error also passes into the formation energies of charged states, and of those with a shallow or localised carrier.", "The remaining notes are on the crystal's structure and ground state.", "The gap in r²SCAN is typically 20 to 30% too narrow, by our tests."], "caution": "Some of these results are doubtful; see the notes after them.", "values": {"host_band_gap_eV": 2.6, "stable_charges": null, "transition_levels": [{"charges": "+2/+1", "above_valence_band_eV": null, "below_conduction_band_eV": null}, {"charges": "+1/0", "above_valence_band_eV": null, "below_conduction_band_eV": null}], "formation_energy_with_fermi_level_at_valence_band_top_eV": {"+2": -1.21, "+1": null, "0": 3.22}, "formation_energy_with_fermi_level_in_mid_gap_eV": null, "growth_for_these_energies": {"favours_the_defect": "most", "chemical_potentials_from_elements_at_0_K_eV": {"Cd": 0.0}, "in_equilibrium_with": ["the phases into which the crystal would decompose, in its place", "elemental Cd"]}, "opposite_growth": {"chemical_potentials_from_elements_at_0_K_eV": {"Cd": -1.62}, "in_equilibrium_with": ["the phases into which the crystal would decompose, in its place", "elemental S", "solid CdS from the Materials Project"], "adds_to_formation_energy_eV": 1.62}, "unpaired_electrons": {"+2": 0, "+1": 1, "0": 0}}, "structure": {"cell": {"a": 8.922, "c": 5.691}, "sites": [["Cd", "8g", 0.1045, 0.2902, 0.4999], ["Be", "2a", 0, 0, 0], ["S", "2c", 0, 0.5, 0.25], ["S", "8g", 0.0837, 0.8217, 0.786]], "relaxed_in": "r²SCAN", "starting_structure": "a calculated one, made by putting other elements into a structure from the Materials Project or the Crystallography Open Database and relaxing it with the learned potential PET-OMat"}, "ground_state": {"method": "r²SCAN", "program": "our DFT code", "energy_above_hull_meV_per_atom": 25, "magnetic_order": "none"}, "notes_on_the_results": {"notes": ["Aligned by the mean electrostatic potential, HSE06's valence-band top lies 0.39 eV below r²SCAN's, and its conduction-band bottom 0.17 eV above r²SCAN's, whose gap is 2.04 eV with the supercell's settings. Unless it is said below, a deep level stays put while those edges move, so its depth changes by that edge's shift.", "The charges' crossing (+2/0) lies 2.21 eV above the valence-band top.", "At a charge of +2, it has 6 S at 2.70 to 2.88 Å and 4 Cd at 2.91 Å. At a charge of 0, it has 4 Cd at 2.74 Å and 6 S at 2.91 to 3.09 Å. At a charge of +1 the defect has the localised electron. 35% of its orbital is on one Cd, with 41% in all on six S nearby. The Cd's 6 bonds to S, of 2.70 to 2.88 Å, lengthen by between 0.09 and 0.19 Å.", "These energies put the crystal 25 meV per atom above its competing phases of other formulas, which is within the functional's error, so it is taken as level with them, which narrows the chemical potentials' range or fixes them.", "The following capture's numbers are only for information, and aren't settled, since the energy of one of its two charges isn't. At a charge of +1 the defect can capture a hole from the valence-band top, which frees 1.90 eV. The atoms then move, by 3.7 amu^½ Å in mass-weighted distance, and give 0.61 eV to phonons, so the emission peaks at 1.29 eV. Of that relaxation, 0.20 eV is the correction for the cell's size, mostly for the ions' polarisation beyond it. The motion and its forces are only those within the cell. By the forces that set off that motion, the phonons' mean energy is 32 meV, and so the Huang–Rhys factor is 19. That makes the band 0.33 eV wide at half its height in the cold, and 0.44 eV at 300 K. The two states' parabolas cross 0.69 eV up, which is the classical barrier to capture without light. Any error in HSE06's gap passes into these energies.", "No run was made at a negative charge, since the search stops where PBEsol shows no level of the defect's own for more electrons, so such a state isn't ruled out.", "At a charge of +1 the electron is loosely trapped. In our tests such ones came out up to 1.1 eV deeper than in HSE06, so that charge's energy and levels aren't settled. That charge may be the lowest in mid-gap, so the energy there isn't settled.", "These numbers aren't settled, and are only for information. The charges that came out stable are +2, +1 and 0. With the Fermi level at the valence-band top, the formation energy came out at 0.69 eV at a charge of +1. A localised carrier's energy is from an orbital of the distorted cell without it, and moves with its band edge from r²SCAN to HSE06. Counted from the valence-band top, the runs put the level (+2/+1) at 1.90 eV and the level (+1/0) at 2.53 eV. In mid-gap the formation energy came out at 1.39 eV.", "With the Fermi level less than 0.60 eV above the valence-band top its energy is below zero, so it would form until it had pushed the Fermi level back."], "on_the_method": {"known_error": "This sort of defect wasn't checked systematically, but donors' levels deeper than 0.1 eV were 0.4 eV from measured ones on average, and anion vacancies' 0.6 eV; formation energies were 0.5 eV off for Schottky and Frenkel pairs, nearly all in halides, and a like calculation of neutral oxygen vacancies was 0.8 eV off."}}, "run_times": {"this_property": ["Our DFT code, r²SCAN single point (10 atoms, 45 k-points): 7 s on 4 vCPUs (Intel Xeon 6975P-C).", "Our DFT code, HSE06 single point (10 atoms, 45 k-points): 35 s on 16 vCPUs (AMD EPYC).", "Our DFT code, r²SCAN single point with band energies (10 atoms, 5×5×5 k-mesh, bands at 4 k-points): 13 s on 4 vCPUs (AMD EPYC).", "Our DFT code, r²SCAN DFPT Γ-point phonons, permittivity and Born charges with their ground state (10 atoms, 81 k-points, further k-points of its own for the field's response): 49 s on 16 vCPUs (AMD EPYC).", "pydefect, finite-size charge corrections, 11 runs: 2 to 5 s each on 4 vCPUs (AMD EPYC), summing to 33 s.", "Its runs, timed or not, include those on the perfect crystal, and any on an element, but not those behind its hull of competing phases."]}}